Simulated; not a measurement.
{"property": "adsorption energy", "adsorbate": "Mo(C6H6)2", "adsorbate_name": "bis(benzene)molybdenum", "adsorbate_formula": "C12H12Mo", "surface": "W(110), with half a layer of O in threefold hollows (2×1)", "series": ["Adsorption of compounds of Mo on W(110), with half a layer of O in threefold hollows (2×1), changing the ligands", "Adsorption of Mo(C6H6)2 on metals with adsorbed O, changing the metal, with its usual cover of O"], "definition": "The energy of the slab with one adsorbate, less those of the relaxed clean slab and the free adsorbate, so that a negative one means binding. It has no zero-point, thermal or spin–orbit term.", "method": "Plane-wave PAW DFT, with a dipole correction and Gaussian smearing of 0.2 eV, extrapolated to none. r²SCAN+rVV10 relaxed the slabs at a cutoff of 570 eV with a Γ-centred 3×3 mesh. rev-vdW-DF2 and vdW-DF2 each relaxed the lowest structure and its references again, with no search of its own (so a looser form may be lower in it) and with the slab scaled to its own lattice, at 510 eV (570 for vdW-DF2). The free adsorbate is in a box, at Γ with 0.01 eV of smearing, relaxed from a conformer that the learned potential OrbMol chose. The DFT code's cutoffs are the middle of a smooth edge, and its single points have its search for lower electronic states. Its runs with the adsorbate are spin-polarised, with a free moment.", "slab": "The slab was cut from the bulk crystal, with 4 atomic layers. The lowest 2 are held at the bulk's places. Its cell has 64 W and 8 O, and one adsorbate on one side, which is 0.88 per nm².", "search": "The learned potential PET-MAD with D3 and another learned potential proposed poses from 240 starts and 48 further moves. DFT took a few steps in 14 trials, and went on to relax 5. The search was for the whole molecule, and didn't look for its reactions, whose products may lie much lower. A further search with PET-MAD, from 80 more starts, let the molecule's ligands slip on its metal, and DFT's trials include its best whole poses. Starts were put in contact, so a barrier may lie between the gas and a structure here.", "known_errors": "This sort of face wasn't checked against measurements. On others r²SCAN+rVV10 mostly bound small adsorbates too strongly, with mean errors of 23% for atoms, radicals and CO on bare metals, 31% for other molecules there and 41% on bare conducting compounds. Against the RPA on its own structures, on Cu, Ru, Mo and TiN, r²SCAN+rVV10 bound molecules more strongly by 0.42 eV on average (44%, in 38 cases), and atoms and radicals by 0.45 eV (12%, in 17). rev-vdW-DF2 did so by 21% and 13%. In 70 random cases, two searches that were at least as thorough as this one differed by over 0.05 eV in five (by up to 1.2 eV, or about 50%), and in a sixth only one of them found a minimum with the molecule whole. So a lower structure is missed in a few per cent or more. In 25 cases, 1.3 to 2 times the area moved the energy by 0.02 eV on average (1%), and 0.19 at most. On ten metallic faces two more held layers moved CO's and O's energies by 0.06 eV on average (2%), and by 0.13 at most.", "adsorption_energy_eV": {"r²SCAN+rVV10": -1.27, "rev-vdW-DF2": -1.13, "vdW-DF2": -1.1}, "agreement": "The 3 functionals agree on the sign. They span 0.17 eV, or 13% of r²SCAN+rVV10's value.", "log10_of_the_desorption_rate_per_s": {"about": "Only an estimate, which takes the binding energy for the barrier. Its prefactor of 1e16 per second is assumed, and could be off by two or three powers of ten. Each 0.1 eV of error in the energy is about another, and r²SCAN+rVV10 mostly binds too strongly, so the true rate is probably higher, and may lie outside the range. A reaction may come first.", "150 °C": {"r²SCAN+rVV10": 1, "range_over_the_functionals": [1, 3]}, "300 °C": {"r²SCAN+rVV10": 5, "range_over_the_functionals": [5, 6]}}, "in_r²SCAN+rVV10": {"geometry": {"about": "A bond here is a distance within 0.4 Å of the sum of two covalent radii, or 0.3 Å with H.", "binding": "No atom of it is within bonding distance of the surface, and it has no ordinary hydrogen bond.", "pair_that_comes_nearest_to_a_bond_ang": {"adsorbate H to surface W": 2.76}, "height_of_its_lowest_C_over_the_outermost_O_ang": 2.35, "largest_move_in_the_slab_but_for_H_ang": {"O": 0.03}, "shortest_distance_to_its_periodic_images_ang": 6.1}, "parts_of_the_energy_eV": {"straining_the_slab": 0.03, "straining_the_adsorbate": 0.01, "between_its_periodic_images_without_the_slab": -0.01, "joining_the_two_in_those_shapes": -1.3}, "rVV10's_term_within_the_whole_eV": -0.63, "bader_charges_e": {"net_on_the_adsorbate's_atoms": 0.46}, "dipole_of_the_free_adsorbate_debye": 0.0, "work_function_clean_and_covered_eV": [5.13, 3.0], "d_band_centre_of_the_clean_site_from_the_fermi_level_eV": {"W": -0.18}, "moments_muB": {"free_adsorbate": 0.0, "clean_slab": 0.0, "slab_with_the_adsorbate": 0.54, "of_which_on_the_adsorbate_by_hirshfeld": 0.51}, "other_relaxed_structures": [{"binding": "No atom of it is within bonding distance of the surface, and it has no ordinary hydrogen bond.", "spin": "Unlike the main structure, this one was calculated without spin, and wasn't tested for a magnetic state.", "energy_from_the_same_zero_eV": -1.18}, {"binding": "No atom of it is within bonding distance of the surface, and it has no ordinary hydrogen bond.", "spin": "Unlike the main structure, this one was calculated without spin, and wasn't tested for a magnetic state.", "energy_from_the_same_zero_eV": -1.14}, {"binding": "2 of its C are each bonded to 2 W of the surface; its Mo is bonded to 1 O of the surface; 1 of its H is bonded to 1 W of the surface. Within the adsorbate 2 Mo–C bonds opened.", "closest_bonds": ["adsorbate C (which had bonds to 2 C, 1 H and 1 Mo) to surface W (which had 1 O among its neighbours), 2.18 Å", "adsorbate C (which had bonds to 2 C, 1 H and 1 Mo) to surface W (which had 1 O among its neighbours), 2.35 Å"], "spin": "Unlike the main structure, this one was calculated without spin, and wasn't tested for a magnetic state.", "energy_from_the_same_zero_eV": -0.88}], "structure": {"about": "In Å, from the slab's nearest atom, with z along the outward normal.", "cell_ang": [[10.951, 0.0, 0.0], [-3.65, 10.325, 0.0], [0.0, 0.0, 29.0]], "adsorbate": ["Mo 2.13 1.70 3.76", "C 2.77 3.76 3.00", "C 2.82 3.76 4.42", "C 1.67 3.41 5.18", "C 0.47 3.05 4.52", "C 0.41 3.05 3.10", "C 1.56 3.41 2.36", "H 3.64 4.00 2.41", "H 3.75 4.01 4.93", "H 1.72 3.39 6.26", "H -0.40 2.76 5.10", "H -0.49 2.76 2.58", "H 1.52 3.36 1.27", "C 1.49 -0.37 3.02", "C 2.68 0.00 2.35", "C 3.84 0.36 3.07", "C 3.82 0.35 4.48", "C 2.63 -0.01 5.17", "C 1.46 -0.37 4.44", "H 0.60 -0.61 2.45", "H 2.69 0.03 1.26", "H 4.73 0.65 2.52", "H 4.69 0.65 5.04", "H 2.60 0.01 6.25", "H 0.55 -0.62 4.97"], "nearest_atoms_of_the_slab": ["O 0.00 0.00 0.00", "O -0.91 2.58 0.00", "O 3.64 5.16 0.00", "O 5.46 0.00 0.00", "W 2.20 4.35 -1.22", "W 1.40 -0.93 -1.17", "O 4.55 2.58 0.00", "W 4.03 -0.82 -1.21", "W 3.11 1.77 -1.22", "W 0.49 1.65 -1.17", "O 0.90 -2.58 0.00", "W -0.43 4.23 -1.16", "O -1.84 5.16 0.00", "W 5.05 4.23 -1.15"]}}, "as_the_other_functionals_relaxed_it": {"rev-vdW-DF2": {"lattice_longer_by_percent": 0.3, "distance_from_its_H_to_W_ang": 2.78}, "vdW-DF2": {"lattice_longer_by_percent": 2.7, "distance_from_its_H_to_W_ang": 2.95}}, "orbital_levels_from_the_vacuum_eV": {"about": "An empty level within 1.2 eV of the vacuum is left out.", "r²SCAN+rVV10": {"free_adsorbate": {"highest_filled": -3.15, "lowest_empty": -1.27}}}, "runs_below": "They are those on the slab with its adsorbate, and any that ran out of memory. The references' had like inputs, and are left out with their warnings. The first steps were stopped after six on purpose, which the DFT code can call a failure.", "run_times": ["relaxations with a learned potential, and not DFT (97 atoms): 38 s on one shared H100.", "search for poses with the learned potential PET-MAD-S 1.6.0 and D3, 2 runs (97 atoms): 1,222 to 1,638 s each on 16 vCPUs (AMD EPYC).", "r²SCAN+rVV10 first steps from several poses in the DFT code, 4 runs (97 atoms): 1,119 to 5,014 s each on 8 vCPUs (AMD EPYC, Intel Xeon).", "r²SCAN+rVV10 relaxation, 5 runs (97 atoms): 200 to 1,835 s each on 8 vCPUs (AMD EPYC, Intel Xeon).", "r²SCAN+rVV10 single point, 5 runs (97 atoms): 241 to 1,202 s each on 16 vCPUs (AMD EPYC, Intel Xeon).", "r²SCAN+rVV10 relaxation (97 atoms): 870 s on 16 vCPUs (AMD EPYC).", "run in the DFT code that needed more memory: 655 s on 16 vCPUs (AMD EPYC).", "r²SCAN+rVV10 single point (97 atoms): 517 s on 32 vCPUs (AMD EPYC).", "run in the DFT code that needed more memory: 581 s on 8 vCPUs (Intel Xeon).", "rev-vdW-DF2 relaxation (97 atoms): 1,425 s on 16 vCPUs (Intel Xeon).", "rev-vdW-DF2 single point (97 atoms): 270 s on 16 vCPUs (AMD EPYC).", "vdW-DF2 relaxation (97 atoms): 1,982 s on 16 vCPUs (Intel Xeon).", "vdW-DF2 single point (97 atoms): 688 s on 32 vCPUs (Intel Xeon)."]}